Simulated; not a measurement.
{"property": "core-level binding energies and their shifts (XPS)", "surface": "Si(100)-(2×1), with one Cl on each dimer atom", "species": "HCOOH (formic acid), after a reaction on the surface. 1 of its O is bonded to 1 Si of the surface; its C is bonded to 1 Si of the surface. It has gone into one of the slab's bonds. Within the slab 1 Si–Si bond opened.", "structure_from": "r²SCAN+rVV10 in our DFT code relaxed it, after a search with a learned potential. That search was for the whole adsorbate and met this product on the way, so other products may lie lower, and the barrier to it wasn't calculated. In that functional it lies at -0.33 eV from the clean slab and the free adsorbate.", "series": ["Core levels of the products of the adsorption of the carboxylic acids, RCOOH, on Si(100)-(2×1), with one Cl on each dimer atom, changing the group R", "Core levels of the products of the adsorption of HCOOH on the Cl-ended (100) faces of Si and Ge, changing the share of Ge", "Core levels of the products of the adsorption of HCOOH on Si(100), changing how the surface is ended"], "slab": "The slab was cut from the bulk crystal, with 7 atomic layers and an H-capped back. The lowest 2 layers and their H are held. Here its cell has 56 Si, 18 H, 8 Cl, 2 O and C in all, on 1.18 nm², which makes 0.85 of the added species per nm².", "definition": "A binding energy is the energy that takes one electron out of that atom's core shell, with the other electrons relaxed and the nuclei held, as in the main line of an X-ray photoelectron spectrum (XPS). It counts from the clean face's vacuum level, with the substrate's own lines held where they are on the clean face, as spectra are aligned in practice. A measured spectrum counts from the sample's Fermi level, and so lies several eV lower, so it's the distances between the lines here, the substrate's included, that compare with one. A shift is this line less the other, so that a positive one is a higher binding energy. Its initial-state part is the change in the depth of the shell's Kohn–Sham level without a hole, and its final-state part is the rest, which is negative where the hole is better screened. Satellites, multiplets and vibrations are left out.", "method": "Plane-wave PAW DFT in VASP 6.6.1, in r²SCAN, HSE06 and PBEsol, all on that one structure, with a cutoff of 450 eV, real-space projectors, Gaussian smearing of 0.05 eV, a shifted 2×2 mesh, and the Coulomb kernel cut off across the vacuum. The PAW files are Si_GW, H, Cl_GW, O and C. Each energy is the difference of two self-consistent total energies, with and without the hole (ΔSCF). The hole is spherical and has no spin, and the rest of the core is frozen. The runs have no spin. The electron leaves the slab. Our own classical correction turns the thin slab, with a hole in every cell, into a thick solid with one hole. It treats the hole as a charge in a layered dielectric (after Komsa and Pasquarello, Phys. Rev. Lett. 110, 095505, 2013), whose permittivity is the slab's own answer to a field in r²SCAN. With a hole the bands' fillings are held, with few or no empty bands, so VASP's warnings of too few bands and of their order are expected. The energy is minimised until a step gains under 3 meV, or for at most 16 steps (twice, if those still gain over 30), in PBEsol from the ground state's orbitals, and then in each other functional from the last one's. That aims at the state which grows out of the ground state, though where the hole pulls an empty level down, electrons can drift into it. HSE06 took one point of that mesh, plus r²SCAN's change from there to the whole mesh. Charges are Bader's, from critic2, and count the hole's own. They're only a rough guide to a shift, since a hole makes its atom's basin swell, and the border between two atoms of one element moves easily. So a species' gain of Bader electrons overstates what the hole draws from the slab, most of all where its atom is bonded to the surface. A bond here is a distance within about 0.4 Å of the sum of two covalent radii.", "scale": "The calculation gives only differences, so each functional is made to match one measured line of each element, which no shift depends on: O 1s at 539.9 eV in H2O gas (as given by Ozaki et al., 2016); C 1s at 290.84 eV in CH4 gas (as given by Wang and Chong, 2025); Si 2p3/2 at 107.1 eV in SiH4 gas (our estimate from the 107.3 eV that Ozaki et al., 2016 give for Si 2p, which we take for the doublet's centre).", "known_errors": "Our lab check was on bare and ended faces of Si, Ge, diamond and SiC, small organic molecules on Si and Ge, and bare III–V faces. r²SCAN missed 31 measured shifts between two lines of one element in one sample by 0.12 eV on average, or 25% of their mean size (HSE06 by 0.12 eV and PBEsol by 0.14 eV), and by 0.6 at most, and had the right sign in 24 of the 25 of 0.2 eV or more. It missed 6 distances between lines of unlike elements by 0.17 eV on average, or 0.06% (HSE06 by 0.16 eV and PBEsol by 0.24 eV), and by 0.3 at most. In a change of those from one species or surface to another it missed by 0.23 eV, or 25% of the changes' mean size. That met our own marks. On the molecules by which we chose the PAW files, r²SCAN's shifts differed on average from those of all-electron PySCF, whose whole core relaxes, by 0.03 eV for O (2%; 8 molecules; 0.05 eV in the final-state part alone), 0.05 eV for C (1%; 10 molecules; 0.03 eV in the final-state part alone) and 0.18 eV for Si (7%; 6 molecules; 0.11 eV in the final-state part alone). In tests on a few insulators and semiconductors, a line moved by 0.03 eV on average and 0.16 at most with the holes twice as far apart, at the same coverage (21 holes, in PBEsol); by 0.03 eV on average and 0.10 at most with a thicker slab (9 holes, in PBEsol); by 0.01 eV on average and 0.08 at most with a finer k-mesh (15 holes, in PBEsol); by 0.03 eV on average and 0.13 at most with a cutoff of 600 eV and exact projectors (9 holes, in r²SCAN). No shift of a surface species from a free molecule was checked against measurements, and such a one also has the error of the face's vacuum level. The lines are for this coverage, and include the field of the species in the other cells. In three PBEsol tests outside metals, a quarter of the coverage moved a line by 0.14 to 0.37 eV, or 14 to 27% of the species' change to the vacuum level. A line also depends on its structure: bonds 0.02 Å shorter moved one molecule's Hf 4f by 0.22 eV.", "substrate": {"about": "Its own lines are of a hole on one atom near the clean slab's middle, which is only 6 Å under its outermost atoms, moved by their initial-state shifts to the mean of that element's atoms there.", "binding_energy_eV": {"Si 2p3/2": {"r²SCAN": 104.93, "HSE06": 105.07, "PBEsol": 105.01}}, "standard_deviation_of_those_atoms'_levels_in_r²SCAN_eV": {"Si": 0.14}, "electronic_permittivity_in_the_slab's_middle_in_r²SCAN": 11.2, "change_of_the_vacuum_level_from_the_clean_face's_in_r²SCAN_eV": -0.43}, "lines": [{"line": "O 1s", "atom": "O1", "which_is": "O in CH2O2, bonded to C, and to Si of the surface", "atoms_like_it_with_itself": 1, "bond_lengths_ang": {"C": [1.42], "surface Si": [1.65]}, "height_over_the_clean_face's_outermost_heavy_atom_ang": -1.1, "binding_energy_eV": {"r²SCAN": 537.34, "HSE06": 537.34, "PBEsol": 537.35}, "shifts": [{"from": "free HCOOH's O bonded to C", "eV": {"HSE06": -1.53, "PBEsol": -1.61}, "initial-state_part_in_r²SCAN_eV": 1.42, "final-state_part_in_r²SCAN_eV": -2.96}], "in_r²SCAN": {"bader_charge_without_and_with_the_hole_e": [-1.39, -0.82], "species'_gain_of_bader_electrons_with_the_hole": 0.34, "correction_for_the_hole's_images_already_included_eV": 2.53}}, {"line": "C 1s", "atom": "C2", "which_is": "C in CH2O2, bonded to H and 2 O, and to Si of the surface", "atoms_like_it_with_itself": 1, "bond_lengths_ang": {"H": [1.1], "O": [1.4, 1.42], "surface Si": [1.9]}, "height_over_the_clean_face's_outermost_heavy_atom_ang": -0.5, "binding_energy_eV": {"r²SCAN": 292.48, "HSE06": 292.6, "PBEsol": 292.41}, "shifts": [{"from": "free HCOOH's C bonded to H and 2 O", "eV": {"r²SCAN": -3.25, "HSE06": -3.32, "PBEsol": -3.18}, "initial-state_part_in_r²SCAN_eV": 0.06, "final-state_part_in_r²SCAN_eV": -3.31}], "in_r²SCAN": {"bader_charge_without_and_with_the_hole_e": [0.44, -0.28], "species'_gain_of_bader_electrons_with_the_hole": 0.4, "correction_for_the_hole's_images_already_included_eV": 2.59}}, {"line": "O 1s", "atom": "O3", "which_is": "O in CH2O2, bonded to H and C", "atoms_like_it_with_itself": 1, "bond_lengths_ang": {"H": [0.97], "C": [1.4]}, "height_over_the_clean_face's_outermost_heavy_atom_ang": -0.3, "binding_energy_eV": {"r²SCAN": 538.52, "HSE06": 538.52, "PBEsol": 538.48}, "shifts": [{"from": "free HCOOH's O bonded to H and C", "eV": {"r²SCAN": -2.23, "HSE06": -2.23, "PBEsol": -2.29}, "initial-state_part_in_r²SCAN_eV": 0.16, "final-state_part_in_r²SCAN_eV": -2.39}], "in_r²SCAN": {"bader_charge_without_and_with_the_hole_e": [-1.2, -0.73], "species'_gain_of_bader_electrons_with_the_hole": 0.27, "correction_for_the_hole's_images_already_included_eV": 2.66}}, {"line": "Si 2p3/2", "atom": "Si4", "which_is": "surface Si bonded to Cl and 2 Si, and to O of the species", "atoms_like_it_with_itself": 1, "bond_lengths_ang": {"Cl": [2.05], "Si": [2.33, 2.36], "species O": [1.65]}, "height_over_the_clean_face's_outermost_heavy_atom_ang": -1.9, "binding_energy_eV": {"r²SCAN": 106.48, "HSE06": 106.62, "PBEsol": 106.39}, "shifts": [{"from": "the substrate's own line", "eV": {"r²SCAN": 1.56, "HSE06": 1.55, "PBEsol": 1.39}, "initial-state_part_in_r²SCAN_eV": 0.99, "final-state_part_in_r²SCAN_eV": 0.57}], "in_r²SCAN": {"bader_charge_without_and_with_the_hole_e": [1.44, 0.63], "correction_for_the_hole's_images_already_included_eV": 2.45}}, {"line": "Si 2p3/2", "atom": "Si5", "which_is": "surface Si bonded to Cl and 2 Si, and to C of the species", "atoms_like_it_with_itself": 1, "bond_lengths_ang": {"Cl": [2.04], "Si": [2.33, 2.35], "species C": [1.9]}, "height_over_the_clean_face's_outermost_heavy_atom_ang": -1.9, "binding_energy_eV": {"r²SCAN": 105.83, "HSE06": 105.96, "PBEsol": 105.79}, "shifts": [{"from": "the substrate's own line", "eV": {"r²SCAN": 0.9, "HSE06": 0.89, "PBEsol": 0.78}, "initial-state_part_in_r²SCAN_eV": 0.44, "final-state_part_in_r²SCAN_eV": 0.46}], "in_r²SCAN": {"bader_charge_without_and_with_the_hole_e": [1.24, 0.2], "correction_for_the_hole's_images_already_included_eV": 2.45}}], "agreement_of_the_functionals": {"shifts_whose_sign_they_agree_on": 5, "shifts_whose_sign_they_disagree_on": 0, "their_mean_span": "0.11 eV, or 6% of the shifts' mean size"}, "clean_face's_top_atoms'_binding_energies_in_r²SCAN_eV": ["Si bonded to Cl and 3 Si, 1.9 Å deep: 105.80", "Si bonded to 4 Si, 3.2 Å deep: 104.85"], "structure": {"about": "In Å, with z along the outward normal. The atoms with lines are numbered, and the rest of the species and the slab's nearest atoms follow.", "cell_ang": [[10.872, 0.0, 0.0], [0.0, 10.872, 0.0], [0.0, 0.0, 22.0]], "atoms": ["O1 0.00 0.00 0.00", "C2 -1.30 0.19 0.54", "O3 -1.93 -1.03 0.81", "Si4 0.47 -1.36 -0.81", "Si5 -2.25 1.13 -0.80", "H -1.59 -1.42 1.63", "H -1.18 0.79 1.45", "Cl -3.57 2.21 0.32", "Cl 0.99 -2.67 0.68", "Si 1.95 -0.14 -2.13", "Si -3.57 -0.23 -2.15", "Si -0.82 2.50 -2.07", "Si -0.95 -2.76 -2.07", "Cl -2.30 -4.23 1.11", "Si -4.47 -1.99 -0.87", "Cl -5.10 -1.42 1.00", "Si -2.74 -3.68 -0.84", "Si 2.73 1.70 -0.86", "Cl 0.47 3.82 1.11", "Cl 3.19 1.19 1.09"]}, "run_times": ["the ground state of a slab in VASP, in PBEsol and then r²SCAN, with its answer to a field (85 atoms): 499 s on 16 vCPUs (AMD EPYC).", "the ground state of a slab in VASP, in PBEsol and then r²SCAN and then HSE06 (85 atoms): 465 s on 16 vCPUs (AMD EPYC).", "a core hole of a slab in VASP, in PBEsol and then r²SCAN, 5 runs (85 atoms): 193 to 352 s each on 16 vCPUs (AMD EPYC, Intel Xeon).", "a core hole of a slab in VASP, in PBEsol and then r²SCAN and then HSE06, 5 runs (85 atoms): 371 to 571 s each on 16 vCPUs (AMD EPYC)."]}